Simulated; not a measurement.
{"formula": "Tl3Ba2NpS6", "space_group": "C2/m", "property": "altermagnetism and spin splitting", "method": {"name": "r²SCAN+rVV10", "program": "dft", "known_error": "Its classing of a given order agreed with a second analysis for all 137 antiferromagnets in our tests, so it is as sure as the calculated order and structure."}, "notes": ["The values leave out spin–orbit coupling.", "The remaining notes are on the crystal's structure and ground state.", "A partly filled 5f shell has several states in r²SCAN, and a calculation can end in one that is up to 0.1 eV per atom above the lowest, with another gap and another ranking of the magnetic orders.", "The moments on neptunium are the spins alone, without the orbital moment, which opposes the spin and is usually as large or larger. The real moments on neptunium, and their order, may be quite different, or they may vanish.", "r²SCAN puts the filled 5f levels of neptunium too high and the empty ones too low, so the real gap may be much wider than r²SCAN's.", "r²SCAN+rVV10 can choose the wrong magnetic order, or give one to a crystal that really has none."], "structure": {"cell": {"a": 7.666, "b": 13.083, "c": 7.503, "beta": 109.15}, "sites": [["Tl", "2a", 0, 0, 0], ["Tl", "4g", 0, 0.3376, 0], ["Ba", "4h", 0, 0.1654, 0.5], ["Np", "2d", 0, 0.5, 0.5], ["S", "4i", 0.2858, 0, 0.7272], ["S", "8j", 0.2117, 0.3602, 0.7073]], "relaxed_in": "r²SCAN+rVV10", "starting_structure": "a calculated one from the Alexandria database"}, "values": {"is_altermagnet": false, "largest_spin_moment_within_a_sphere_μB": 2.39}, "ground_state": {"method": "r²SCAN+rVV10", "program": "dft", "energy_above_hull_meV_per_atom": 54, "magnetic_order": "antiferromagnetic"}, "notes_on_the_results": {"notes": ["In the calculated order, spins are parallel out to 7.50 Å, and opposed in half of the Np–Np pairs at 7.58 Å and in all at 7.67 Å. The real crystal's pattern can be another.", "It isn't an altermagnet, since a translation takes one spin's atoms to the other's, which makes the two spins' bands the same at every k-point. None of the orders that were searched is one."]}}